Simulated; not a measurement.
{"formula": "GdPuBr6", "space_group": "C2", "property": "effective masses", "method": {"name": "r²SCAN+rVV10 without spin–orbit coupling or phonons, as the bare bands' conductivity masses, averaged over each edge's carriers at 300 K", "program": "The DFT code and BoltzTraP2 26.3.1"}, "notes": ["The layers lie in the ab plane.", "A carrier's mass is the harmonic mean over directions.", "The distance to the next band is the least at one k-point, among the states within 0.1 eV of the edge.", "A density-of-states mass is that of one band with both spins which would hold as many carriers.", "The moments are held in their order, which a real crystal may have lost at 300 K. Another order, even of nearly the same energy, can halve or double a heavy mass.", "Values are capped at 50 mₑ. A heavier mass is only rough, and the interpolation's noise can make it far too light.", "In reality an actinide's 5f bands are much changed by spin–orbit coupling and by correlation, which are left out, so the figures for any edge that is made of them are only a rough guide.", "Coordinates of k are in the reciprocal axes of the conventional cell.", "The remaining notes are on the crystal's structure and ground state.", "A partly filled 5f shell has several states in r²SCAN, and a calculation can end in one that is up to 0.1 eV per atom above the lowest, with another gap and another ranking of the magnetic orders.", "r²SCAN puts the filled 5f levels of plutonium too high and the empty ones too low, so the real gap may be much wider than r²SCAN's, as it was by 1.5 to 2 eV in our tests of three dioxides.", "With spin–orbit coupling a gap in r²SCAN+rVV10 is usually too narrow, so it needn't be nearer the real one than the gap without.", "r²SCAN+rVV10 can choose the wrong magnetic order, or give one to a crystal that really has none."], "caution": "Some of these results are doubtful; see the notes after them.", "values": {"electron_mass_mₑ": "over 50", "electron_masses_by_direction_mₑ": {"along b": 45, "along [101]": "over 50", "at 6° from [10−1]": "over 50"}, "electron_mass_within_layers_mₑ": "over 50", "electron_density_of_states_mass_mₑ": 15, "effective_density_of_conduction_states_at_300_K_per_cm3": 1.5e+21, "conduction_bottom_at": "zone-boundary point k = (0, 1, 0)", "distance_to_the_next_conduction_band_of_its_spin_eV": 0.02, "distance_to_the_conduction_bottom_of_the_other_spin_eV": 1.44, "hole_mass_mₑ": "over 50", "hole_masses_by_direction_mₑ": {"at 2° from c": "over 50", "at 2° from the normal to the bc plane": "over 50", "along b": "over 50"}, "hole_mass_within_layers_mₑ": "over 50", "hole_density_of_states_mass_mₑ": 21, "effective_density_of_valence_states_at_300_K_per_cm3": 2.4e+21, "valence_top_at": "zone-boundary point k = (0.5, 0.5, 0)", "distance_to_the_next_valence_band_of_its_spin_eV": 0.15, "distance_to_the_valence_top_of_the_other_spin_eV": 1.58}, "structure": {"cell": {"a": 7.292, "b": 12.52, "c": 6.753, "beta": 111.08}, "sites": [["Gd", "2a", 0, 0, 0], ["Pu", "2a", 0, 0.6673, 0], ["Br", "4c", 0.2346, 0.8355, 0.2556], ["Br", "4c", 0.24, 0.005, 0.7519], ["Br", "4c", 0.2476, 0.6583, 0.7491]], "relaxed_in": "r²SCAN+rVV10", "starting_structure": "a calculated one from the Open Quantum Materials Database"}, "ground_state": {"method": "r²SCAN+rVV10", "program": "dft", "energy_above_hull_meV_per_atom": 40, "magnetic_order": "ferrimagnetic", "kind_of_order_is_decided_in_this_method": false}, "notes_on_the_results": {"notes": ["Electrons, whose edge lies at the zone-boundary point k = (0, 1, 0): 44.7 mₑ along b, 70 along [101] and 140 at 6° from [10−1], with a harmonic mean of 68. Within the layers the mass runs from 44.7 mₑ along b to 99 along a, with a harmonic mean of 62, or 47.2 with the heavier counted as 50. Their density-of-states mass, that of one band with both spins which would hold as many carriers as all their valleys do, is 15.1 mₑ. At the edge's own wavevector, the next band of its spin lies 0.08 eV higher. Among the states within 0.1 eV of the edge, that vertical distance falls to about 0.02 eV. The other spin's edge lies about 1.44 eV higher.", "The valence band comes within 0.02 eV of its top at the zone-boundary point k = (0, 1, 0) too.", "Holes, whose edge lies at the zone-boundary point k = (0.5, 0.5, 0): 120 mₑ at 2° from c, 830 at 2° from the normal to the bc plane and 8500 along b, with a harmonic mean of 320. Within the layers the mass runs from 430 mₑ along a to 8500 along b, with a harmonic mean of 820. Their band comes within 0.02 eV of that edge at the zone-boundary point k = (0, 1, 0), where the gap counts as direct. Their density-of-states mass, that of one band with both spins which would hold as many carriers as all their valleys do, is 21.0 mₑ. At the edge's own wavevector, the next band of its spin lies 0.24 eV lower. Among the states within 0.1 eV of the edge, that vertical distance falls to about 0.15 eV. The other spin's edge lies about 1.58 eV lower.", "HSE06 puts the valence top at Γ, so the holes' masses may differ from these.", "The gap of these bands, 1.05 eV, is well under HSE06's, 3.40, so their edges may be other states than the real ones, or have other shapes.", "The remaining notes are on the crystal's structure and ground state.", "The ground state's moments on plutonium are the spins alone, without the orbital moments that spin–orbit coupling brings. The real moments on plutonium, and their order, may be quite different, or they may vanish.", "The magnetic order is undecided, since the lowest states are too close to rank with confidence."], "on_the_method": {"known_error": "We have no test on magnets or on bands as narrow as its electrons' and holes', whose masses depend strongly on the functional, and whose real carriers often hop as small polarons."}}, "run_times": {"this_property": ["r²SCAN+rVV10 single point with band energies, 4 runs (8 atoms, 160 k-points, spin-polarised): from 77 s (bands at 40 k-points) to 2.4 min (bands at 320 k-points) on 16 vCPUs (AMD EPYC), summing to 7.0 min.", "BoltzTraP2, band interpolation and Boltzmann transport (8 atoms, 5 bands, 63 irreducible k-points): 3 s on 4 vCPUs (AMD EPYC).", "Together these used 1.9 vCPU-hours."]}}